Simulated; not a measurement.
{"formula": "UCu4Ag", "space_group": "F-43m", "property": "Bader charges", "method": {"name": "r²SCAN, with Bader's analysis of the density", "program": "our DFT code", "known_error": "In our tests on over 100 crystals, our DFT code's and VASP's mean charges of an element differed by 0.01 e in the median, and by about 0.3 e at most, in perchlorates, where our DFT code's match a calculation with all the electrons."}, "notes": ["A Bader charge is not an oxidation state: in a salt it's usually smaller, and in an alloy it also counts how the atoms share the space.", "Our own script averages the atoms' charges, and gives any maximum of the density on a bond between two like atoms of a non-metal or metalloid to those atoms.", "Electrons between the atoms, as in an electride, count as an atom's unless the density has a maximum there.", "The values leave out spin–orbit coupling.", "The remaining notes are on the crystal's structure and ground state.", "A partly filled 5f shell has several states in r²SCAN, and a calculation can end in one that is up to 0.1 eV per atom above the lowest, with another gap and another ranking of the magnetic orders. In our tests, r²SCAN's volumes for metals with moments on uranium ran from 4% too small to 7% too large.", "DFT can miss strong correlation in the 5f bands of uranium, so the real states at the Fermi level may be quite different.", "r²SCAN can give a metal moments that are too large, or that the real one lacks, and can choose the wrong order."], "caution": "The crystal's structure or ground state is in some doubt; see the notes after the results.", "values": {"mean_charges_e": {"U": 1.44, "Cu": -0.26, "Ag": -0.38}, "mean_basin_volumes_Å3": {"U": 19.7, "Cu": 13.3, "Ag": 18.3}}, "structure": {"cell": {"a": 7.143}, "sites": [["U", "4a", 0, 0, 0], ["Cu", "16e", 0.6237, 0.6237, 0.6237], ["Ag", "4c", 0.25, 0.25, 0.25]], "relaxed_in": "r²SCAN", "starting_structure": "a calculated one from the Materials Project"}, "ground_state": {"method": "r²SCAN", "program": "our DFT code", "energy_above_hull_meV_per_atom": 0, "magnetic_order": "antiferromagnetic"}, "notes_on_the_results": {"notes": ["The remaining notes are on the crystal's structure and ground state.", "The ground state's moments on uranium are the spins alone, without the orbital moments that spin–orbit coupling brings. The real moments on uranium, and their order, may be quite different, and in many such metals they vanish."]}, "run_times": {"this_property": ["Our DFT code, r²SCAN single point with Bader charges (24 atoms, 256 k-points, spin-polarised): 2.5 min on 16 vCPUs (AMD EPYC)."]}}